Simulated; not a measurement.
{"formula": "SrCu6P2", "space_group": "P4/mmm", "property": "optical response and colour of a metal", "method": {"name": "r²SCAN", "program": "dft", "known_error": "In our tests on 21 metals, its reflectance near 633 nm missed the measured one by 4 percentage points in the median, but by 19 to 28 in copper, TiN and AuAl₂, and in an earlier test by 38 in VN."}, "notes": ["The spectrum is that of independent particles, without local fields or spin–orbit coupling. The free electrons' damping isn't calculated, but taken as 0.1 eV. The transitions between bands are smeared by 0.1 eV, and their lifetimes, which would smooth peaks and dips, are left out.", "A reflectance is a flat surface's at normal incidence, and the colour is that of its mirror reflection in daylight. They and ε are means over polarisations. The film is free-standing and has that mean ε, and the sunlight is AM1.5G. The sphere is far smaller than the wavelength, and a value for a range is a mean over photon energy. The dip is the lowest clear local minimum from 390 to 750 nm, and its place is only rough.", "r²SCAN puts the filled d bands of Cu too high, so any transitions from them begin too low, in a true metal by some tenths of an eV.", "The lowest plasmon is taken as the first energy at which ε₁ rises through zero with an ε₂ under 2, or under 5 if that zero is sharp. The strongest peak of energy loss can lie far higher. Over 8 eV ε₁ often grazes zero, so the plasmon can be many eV wide, and another zero could have counted. Its energy hasn't been tested against measurement."], "structure": {"cell": {"a": 4.009, "c": 8.459}, "sites": [["Sr", "1a", 0, 0, 0], ["Cu", "1b", 0, 0, 0.5], ["Cu", "1d", 0.5, 0.5, 0.5], ["Cu", "4i", 0, 0.5, 0.3225], ["P", "2h", 0.5, 0.5, 0.1939]], "relaxed_in": "r²SCAN", "starting_structure": "a calculated one, made by putting other elements into a structure from the Materials Project or the Crystallography Open Database and relaxing it with the learned potential PET-OMat"}, "values": {"unscreened_plasma_energy_of_free_electrons_eV": 4.94, "least_unscreened_plasma_energy_over_polarisations_eV": 4.47, "polarisation_of_plasmon_and_onset": "across c", "lowest_plasmon_eV": 15.02, "interband_onset_eV": null, "reflectance_percent": {"450 nm": 40, "550 nm": 46, "633 nm": 50, "650 nm": 50}, "permittivity_at_633_nm": {"ε1": -2.8, "ε2": 13}, "dip_in_reflectance": {"wavelength_nm": 420, "reflectance_percent": 36}, "interband_ε2": {"0.5 eV": 6.6, "0.75 eV": 8.5, "1 eV": 14, "1.25 eV": 23, "1.5 eV": 18, "2 eV": 12, "3 eV": 8.1, "5 eV": 6.1}, "plasmonic_quality_−ε1/ε2_at_633_nm": 0.22, "colour_CIELAB": {"L*": 74, "a*": 2, "b*": 8, "C*": 8}, "sunlight_absorbed_by_an_opaque_piece_percent": 47, "daylight_through_a_10_nm_film_percent": 40, "width_of_hyperbolic_range_eV": 0.0, "absorption_of_a_small_sphere_in_water_um2_per_um3": {"400 to 700 nm": 22, "700 to 1350 nm": 8.8}, "mean_interband_ε2_from_800_to_2500_nm": 15}, "ground_state": {"method": "r²SCAN", "program": "dft", "energy_above_hull_meV_per_atom": 8, "magnetic_order": "none"}, "notes_on_the_results": {"notes": ["The free electrons' plasma energy is 4.94 eV (5.2 across c and 4.5 along c). The plasmon is given for light polarised across c, where the crystal conducts best. That polarisation's ε₁ first rises through zero at 1.66 eV, but with an ε₂ of 9.2 that is too damped to count as a plasmon. The lowest zero that is sharp, or has little loss, is the plasmon at 15.02 eV.", "Up to 8 eV, the mean ε₂ of the transitions between bands has local peaks of 23 at 1.3 eV and 10 at 3.4 eV. For light polarised across c, the ε₂ of the transitions between bands is already over 1 at 0.3 eV, the lowest energy that is looked at, so no onset is given. A clear window, in which it stays under 1 just above the plasmon, is looked for only where the plasmon lies under 5 eV.", "At 633 nm, by axis, ε is 1.8 + 11i across c and −12 + 16i along c. Depending on the polarisation, it reflects 41% across c and 68% along c, a contrast of 27 points.", "The absorption of a small sphere of it in water has no strong, clear peak between 0.5 and 5 eV, but rises to 63 μm² per μm³ by 5 eV. The sphere's plasmon needs ε₁ near −3.5 and a small ε₂.", "From 1.66 eV to 3.59 eV, ε₁ is negative for one polarisation and positive for another, and that is the widest of several such stretches. But to count as hyperbolic it has to be larger in size than ε₂ in both, and no such range is 0.05 eV wide. Within that stretch it comes nearest at 2.81 eV, where ε is 2.2 + 8.7i across c and −1.8 + 6.8i along c."]}, "run_times": {"this_property": ["r²SCAN single point with independent-particle optics (9 atoms, 432 k-points, 47 empty bands, k·p interpolation between the k-points): 19 min on 4 vCPUs (AMD EPYC)."]}}